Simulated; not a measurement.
{"film": "amorphous In–Ga oxide (In:Ga = 1:1)", "defect": "one added H", "method": "Plane-wave PAW DFT in VASP 6.6.1, with the potentials In_d, Ga_d_GW, Zn, O and H, at 450 eV, in a periodic amorphous cell of about 72 metal atoms, made self-consistent at the one k-point (¼, ¼, ¼). Each run begins with a rough one in PBEsol, which in a charged cell gives a BRMIX warning, as it starts from neutral atoms. Every run is a single point at a structure that r²SCAN relaxed in our DFT code, in a cell that a learned potential had quenched. A defect's structure is a minimum from a search about one site. It needn't be the lowest there, nor its charge the stable one. The cell has one defect for about 100 O, and a uniform background cancels any charge. Its O are matched to the perfect film's by the least movement, which also names any vacant site, and a distance from the defect is from the nearest of that site and its H. r²SCAN and LAK are meta-GGAs, and HSE06 is a screened hybrid. A shift is a core electron's binding energy, as XPS sees it, less its element's mean in the perfect cell. An initial-state shift has no hole, and is that of the depth of r²SCAN's 1s level, for the metals too. A shift with the hole comes from the cost in total energy of taking an electron from one atom's O 1s, In 3d, Ga 2p or Zn 2p shell and out of the cell, while the valence electrons relax, without spin, and the atoms and the other core electrons are held. That cost less the 1s level's depth is set against its mean over eight O, or two atoms of that metal, drawn at random from the perfect cell, and the difference is added to the initial-state shift. A defect's cell is aligned with the perfect one on the levels of the half of the atoms that lie furthest from the defect. The atoms described are any hydroxyl's O, the nearest metal to any H on metal and, where electrons are trapped, the nearby metal or pair of metals whose spheres gain most s electrons in r²SCAN. Beside an H, those must also match the metals that hold the electrons in our DFT code. If that leaves no O or no metal, the most changed one is added, which is that within 4 Å whose 1s level the defect moves most, up or down. In, Ga and Zn count as bonded to O within 2.65, 2.35 and 2.5 Å, and to H within 2.45, 2.2 and 2.25, and H to O within 1.3.", "film's_making": "The film is modelled by 8 cubic, periodic and stoichiometric cells of 180 atoms, with no surface and no hydrogen of their own. A learned potential cooled each from a melt, at 10 K/ps from 1,900 to 700 K, at no pressure. r²SCAN relaxed the cells to zero pressure, though a cube keeps a shear stress of about 1 GPa, and aged them: it put a vacancy (neutral, and +2) or a proton at each O, or a hydride beside each metal atom, relaxed, undid that and relaxed again, and kept any form that was over 0.04 eV lower with no O–O or metal–metal bond. A wider search can still find lower ones. A sputtered or ALD film isn't made so, and its structure may differ.", "known_errors": "An initial-state shift can have the wrong sign beside a defect: in our first 450 or so defects, r²SCAN's hole added 0.4 to 1.0 eV at a hydroxyl, and took 0.3 to 1.0 eV from a metal with trapped electrons, 0.2 ± 0.1 from a hydride's metal and 0.1 ± 0.2 from an O beside a vacancy. Beside a charged defect that was alone, with no free carriers, the shifts would be roughly 0.2 eV higher for each positive charge and lower for each negative one, which can be 100% of them, and that isn't added. The few drawn atoms leave the zero of the shifts with a hole unsure by about 0.04 eV, or 8% of a shift of 0.5 eV. In five defects' cells, a cutoff of 600 eV or four k-points moved r²SCAN's shifts by at most 0.01 eV, or 2% of their mean size. Between gases, such shifts were within about 5% of those of PySCF with all electrons, though each metal had only two or three gases. No larger cell was tried, and no second code has repeated a film.", "lab_check": "Against hydroxyls' measured O 1s shifts in eight crystalline hydroxides and oxyhydroxides, r²SCAN's were 14% (0.16 eV) off on average, mostly too small, which passes our bar of 25%. LAK's and HSE06's were 12% off. In amorphous InGaZnO₄, ZnGa₂O₄ and ZnAl₂O₄, seven separations of O 1s from a metal's line, less the same in that metal's own oxide, were 92% (0.23 eV) off in r²SCAN, which misses that bar, though the sources themselves scatter by 0.1 to 0.3 eV. The shifts of metal–metal bonds in GaSe and InSe had the right sign and were 33% too small, but are too few for a test. No shift at a vacancy or a hydride was checked.", "series": "XPS shifts: added H atoms in amorphous In–Ga oxide (In:Ga = 1:1)", "cell": {"name": "cell 6, site 122", "atoms_with_no_defect": "In36 Ga36 O108", "side_Å": 13.23, "film's_density_g/cm³": 6.02}, "charge": "−1", "hydrogen_is": "H on metal", "atoms_within_4_Å_of_the_defect_or_described_below,_by_their_numbers_in_this_cell,_xyz_in_Å": "H 180: 0.00 0.00 0.00; In 30: 0.49 -0.46 1.63; In 0: 1.14 1.51 -1.00; O 133: 1.71 -0.44 -1.83; O 175: -0.53 0.85 -2.38; Ga 46: 0.02 -0.88 -2.51; O 122: 0.04 2.67 0.38; O 103: 2.12 1.13 1.27; O 93: -1.09 -2.00 -1.55; O 178: -1.46 0.01 2.46; O 101: -2.77 0.77 0.33; O 88: -0.48 -2.52 1.47; O 142: 2.06 -1.87 1.52; In 3: -1.74 2.14 1.58; Ga 39: -3.00 -0.69 1.55; In 34: 3.01 -1.73 -0.95; Ga 51: -1.59 -3.25 0.02; Ga 49: 1.37 2.71 2.03; O 134: 0.80 0.08 3.69; Ga 47: 1.13 -3.50 1.15; O 83: -3.18 -2.16 0.39", "about_this_form": ["This form came from a search for H on metal, which usually isn't the lowest at this charge: in r²SCAN a hydroxyl beside a metal–metal bond is often lower.", "The film doesn't go back once this defect is undone, so its changes include a lasting rearrangement."], "atoms": [{"line": "O 1s of atom 103", "is": "the most changed O within 4 Å", "neighbours_(and_how_many_O_each_metal_has)": "Ga at 1.91 Å (5 O), Ga at 1.93 Å (5 O), In at 2.31 Å (5 O), In at 2.50 Å (6 O)", "from_the_defect_Å": 2.71, "in_the_perfect_film": "Ga at 1.87 Å (5 O), Ga at 1.91 Å (5 O), In at 2.25 Å (6 O)", "moved_from_there_Å": 0.28, "initial-state_shift_in_r²SCAN_eV": 0.03, "of_which_the_change_from_the_perfect_film_eV": 0.68, "shift_with_the_hole_eV": {"r²SCAN": -0.06, "LAK": -0.07, "HSE06": -0.09}}, {"line": "In 3d of atom 30", "is": "the nearest metal to an H on metal", "neighbours": "O at 2.11, 2.15, 2.17, 2.28 and 2.31 Å; H at 1.77 Å; nearest metal Ga at 3.04 Å", "from_the_defect_Å": 1.77, "in_the_perfect_film": "O at 2.15, 2.16, 2.22, 2.23, 2.25 and 2.26 Å; nearest metal Ga at 3.05 Å", "moved_from_there_Å": 0.21, "initial-state_shift_in_r²SCAN_eV": -0.28, "of_which_the_change_from_the_perfect_film_eV": -0.2, "shift_with_the_hole_eV": {"r²SCAN": -0.44, "LAK": -0.43, "HSE06": -0.48}}], "other_atoms_within_4_Å": {"columns": "the atom (and its neighbours), its distance from the defect in Å, its initial-state shift in r²SCAN, and the change in that from the perfect film, in eV", "rows": ["In 0 (6 O and 1 H, was 5 O) 2.15 0.11 -0.09", "O 133 (In2Ga) 2.54 0.10 -0.11", "O 175 (InGa2) 2.58 -0.62 -0.16", "Ga 46 (4 O) 2.66 -0.11 -0.05", "O 122 (In2Ga2, was In3Ga) 2.70 -0.33 -0.24", "O 93 (Ga3) 2.76 0.09 0.28", "O 178 (In2Ga2) 2.86 -0.36 0.03", "O 101 (In2Ga) 2.90 -0.69 0.10", "O 88 (InGa3, was InGa2) 2.96 0.19 0.63", "O 142 (In3Ga) 3.17 -0.21 0.17", "In 3 (6 O) 3.18 -0.13 0.18", "Ga 39 (5 O) 3.45 -0.38 0.02", "In 34 (5 O) 3.60 0.38 0.39", "Ga 51 (6 O) 3.62 -0.05 0.22", "Ga 49 (5 O) 3.65 0.12 0.21", "O 134 (InGa2) 3.78 -0.21 0.14", "Ga 47 (5 O) 3.86 0.44 0.30", "O 83 (Ga3) 3.87 -0.47 0.02"]}, "initial-state_shifts_in_r²SCAN_of_the_cell's_108_O": {"mean_change_from_the_perfect_film_of_the_11_within_4_Å_eV": 0.14, "greatest_eV": {"here": 0.93, "at_the_same_sites_in_the_perfect_film": 1.15}, "number_over_+0.8_eV": {"here": 2, "at_the_same_sites_in_the_perfect_film": 1}}, "rough_addition_to_the_shifts_beside_the_defect_if_it_were_alone,_with_no_background_or_free_carriers,_as_a_point_charge_in_the_film's_calculated_static_permittivity_eV": -0.2, "mean_seconds_for_one_hole_on_16_vCPUs,_with_the_last_two_starting_from_r²SCAN's_orbitals": {"the start in PBEsol": 304, "r²SCAN": 458, "LAK": 527, "HSE06": 2796}, "run_times": ["r²SCAN ground state, with core levels and field gradients, in VASP, 2 runs (180 to 181 atoms): 634 to 664 s each on 16 vCPUs (AMD EPYC).", "single points with a core hole in r²SCAN, then LAK, then HSE06, in VASP, 2 runs (181 atoms): 3,958 to 4,215 s each on 16 vCPUs (AMD EPYC).", "LAK ground state, with core levels and field gradients, in VASP (181 atoms): 775 s on 16 vCPUs (Intel Xeon).", "HSE06 ground state, with core levels and field gradients, in VASP (181 atoms): 3,376 s on 16 vCPUs (AMD EPYC)."]}